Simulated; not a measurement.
{"formula": "Mn3Cr2V(PO4)6", "space_group": "P1", "property": "effective masses", "method": {"name": "r²SCAN+U without spin–orbit coupling or phonons, as the bare bands' conductivity masses, averaged over each edge's carriers at 300 K", "program": "The DFT code and BoltzTraP2 26.3.1"}, "notes": ["A carrier's mass is the harmonic mean over directions.", "The distance to the next band is the least at one k-point, among the states within 0.1 eV of the edge.", "A density-of-states mass is that of one band with both spins which would hold as many carriers.", "The moments are held in their order, which a real crystal may have lost at 300 K. Another order, even of nearly the same energy, can halve or double a heavy mass.", "Values are capped at 50 mₑ. A heavier mass is only rough, and the interpolation's noise can make it far too light.", "These masses can depend strongly on the U, and with the same U two codes differed by a quarter in one of our tests. Real carriers in such a crystal may hop as small polarons, which are left out.", "Coordinates of k are in the reciprocal axes of the conventional cell.", "The remaining notes are on the crystal's structure and ground state.", "In our tests on oxides, the gap in r²SCAN with a U missed measured ones by 0.5 eV on average, and was about as often too wide as too narrow.", "r²SCAN+U can choose the wrong magnetic order, or give one to a crystal that really has none."], "caution": "Some of these results are doubtful; see the notes after them.", "values": {"electron_mass_mₑ": 1.8, "electron_masses_by_direction_mₑ": {"along [11−1]": 0.91, "at 10° from [1−11]": 3.3, "at 9° from [1−1−1]": 4.4}, "electron_density_of_states_mass_mₑ": 1.4, "effective_density_of_conduction_states_at_300_K_per_cm3": 4.3e+19, "conduction_bottom_at": "zone-boundary point k = (0.5, 0.5, 0)", "distance_to_the_next_conduction_band_of_its_spin_eV": 0.45, "distance_to_the_conduction_bottom_of_the_other_spin_eV": 0.28, "hole_mass_mₑ": 26, "hole_masses_by_direction_mₑ": {"at 11° from [10−1]": 14, "at 9° from [1−11]": 42, "at 5° from b": "over 50"}, "hole_density_of_states_mass_mₑ": 8.3, "effective_density_of_valence_states_at_300_K_per_cm3": 6e+20, "valence_top_at": "zone-boundary point k = (0, 0.5, 0.5)", "distance_to_the_next_valence_band_of_its_spin_eV": 0.06, "distance_to_the_valence_top_of_the_other_spin_eV": 0.76}, "structure": {"cell": {"a": 8.243, "b": 8.24, "c": 8.383, "alpha": 62.35, "beta": 62.2, "gamma": 62.45}, "sites": [["Mn", "1a", 0, 0, 0], ["Mn", "1a", 0.206, 0.2049, 0.2073], ["Mn", "1a", 0.5073, 0.4904, 0.498], ["Cr", "1a", 0.3552, 0.3525, 0.3562], ["Cr", "1a", 0.8585, 0.847, 0.8536], ["V", "1a", 0.7056, 0.7042, 0.7131], ["P", "1a", 0.1102, 0.4051, 0.8018], ["P", "1a", 0.3111, 0.8927, 0.6028], ["P", "1a", 0.4037, 0.8001, 0.104], ["P", "1a", 0.6095, 0.2982, 0.9088], ["P", "1a", 0.8052, 0.1025, 0.4166], ["P", "1a", 0.9024, 0.6066, 0.307], ["O", "1a", 0.0411, 0.2434, 0.8451], ["O", "1a", 0.1033, 0.4567, 0.306], ["O", "1a", 0.1067, 0.9023, 0.7501], ["O", "1a", 0.1752, 0.3845, 0.9503], ["O", "1a", 0.2433, 0.8565, 0.0283], ["O", "1a", 0.2627, 0.4213, 0.5977], ["O", "1a", 0.3104, 0.0941, 0.4586], ["O", "1a", 0.3664, 0.7352, 0.5243], ["O", "1a", 0.3824, 0.9457, 0.1758], ["O", "1a", 0.415, 0.5949, 0.2486], ["O", "1a", 0.4637, 0.2965, 0.1079], ["O", "1a", 0.4621, 0.8363, 0.6947], ["O", "1a", 0.5397, 0.3281, 0.7591], ["O", "1a", 0.5987, 0.2605, 0.4285], ["O", "1a", 0.6099, 0.7773, 0.9454], ["O", "1a", 0.6934, 0.4602, 0.8462], ["O", "1a", 0.75, 0.533, 0.3363], ["O", "1a", 0.772, 0.0957, 0.924], ["O", "1a", 0.7767, 0.9417, 0.6194], ["O", "1a", 0.8496, 0.0355, 0.2586], ["O", "1a", 0.8381, 0.688, 0.4661], ["O", "1a", 0.9229, 0.7606, 0.1034], ["O", "1a", 0.9477, 0.6091, 0.7787], ["O", "1a", 0.9516, 0.1703, 0.4024]], "relaxed_in": "r²SCAN+U (U = 1.7 eV on Mn, 1 eV on Cr and 1 eV on V)", "starting_structure": "a calculated one from the Materials Project"}, "ground_state": {"method": "r²SCAN+U", "program": "dft", "energy_above_hull_meV_per_atom": 90, "magnetic_order": "ferrimagnetic", "kind_of_order_is_decided_in_this_method": false}, "notes_on_the_results": {"notes": ["Holes, whose edge lies at the zone-boundary point k = (0, 0.5, 0.5): 13.5 mₑ at 11° from [10−1], 42.2 at 9° from [1−11] and 51 at 5° from b, with a harmonic mean of 25.5. Their density-of-states mass, that of one band with both spins which would hold as many carriers as all their valleys do, is 8.27 mₑ. At the edge's own wavevector, the next band of its spin lies 0.20 eV lower. Among the states within 0.1 eV of the edge, that vertical distance falls to about 0.06 eV. The other spin's edge lies about 0.76 eV lower.", "HSE06 puts the conduction bottom at zone-boundary point k = (0, 0.5, 0.5), so the electrons' masses may differ from these.", "The gap of these bands, 0.23 eV, is well under HSE06's, 1.44, but HSE06 can overstate the gaps of such compounds, so either may be the nearer.", "The real crystal may be a metal, without these band edges.", "The remaining notes are on the crystal's structure and ground state.", "The magnetic order is undecided, since the lowest states are too close to rank with confidence.", "The gap depends on the order: in r²SCAN+U and on the same k-points, another state, with opposed spins and no net moment, has a gap that is 0.14 eV wider."], "on_the_method": {"known_error": "We have no test on magnets or on bands as narrow as its holes', whose masses depend strongly on the functional and the U, and whose real carriers often hop as small polarons."}}, "run_times": {"this_property": ["r²SCAN+U single point with band energies, 5 runs (36 atoms, 120 k-points, spin-polarised): from 6.1 min (bands at 63 k-points) to 13 min (bands at 320 k-points) on 16 vCPUs (Intel Xeon), summing to 45 min.", "BoltzTraP2, band interpolation and Boltzmann transport (36 atoms, 6 bands, 583 irreducible k-points): 8 s on 4 vCPUs (Intel Xeon).", "Together these used 12 vCPU-hours."]}}